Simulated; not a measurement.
{"formula": "Li2LaTa2O7", "space_group": "I4/mmm", "property": "surface energy and work function", "of": {"face": "(0 0 1)", "termination": "half a plane of Li, with O at 0.59 Å beneath it as cut"}, "method": {"name": "r²SCAN on a slab", "program": "dft", "known_error": "In our r²SCAN tests, work functions were 0.2 eV too low on average and up to 0.7 (37 faces of 16 crystals), and five elements' mean surface energies within 21% of measurement; compounds' are untested."}, "notes": ["The surface stress is rough: in our test on one face of a metal, it went from 0.8 to 1.9 N/m with the mesh and the thickness.", "The cut leaves half of one plane on each side, and a face that ends in a whole plane can have very different values.", "The cut breaks 25.4 Li–O (2.07 Å) bonds per nm², besides 12.7 Li–O (2.76 Å) contacts, for the two new faces together.", "The slab is bare and stoichiometric. A learned potential (PET-OMat) chose its cut and starting positions, from which r²SCAN relaxed it, with its middle held. A reconstruction may have been missed, and no other thickness was tried.", "The values leave out spin–orbit coupling."], "caution": "Some of these results are doubtful; see the notes after them.", "structure": {"cell": {"a": 3.97, "c": 18.243}, "sites": [["Li", "4d", 0, 0.5, 0.25], ["La", "2a", 0, 0, 0], ["Ta", "4e", 0, 0, 0.3854], ["O", "2b", 0, 0, 0.5], ["O", "4e", 0, 0, 0.2824], ["O", "8g", 0, 0.5, 0.0985]], "relaxed_in": "r²SCAN", "starting_structure": "a calculated one from the Materials Project", "slab": {"atoms": 48, "thickness_A": 18.2, "surface_cell": {"a": 5.61, "b": 5.61, "gamma": 90.0}}}, "values": {"surface_energy_J_per_m2": 0.87, "work_function_eV": 1.11, "tensile_surface_stress_averaged_over_directions_N_per_m": -1.5, "outer_atoms_move_out_from_slab_middle_A": {"Li": -0.4}}, "ground_state": {"method": "r²SCAN", "program": "dft", "energy_above_hull_meV_per_atom": 53, "magnetic_order": "none"}, "notes_on_the_results": {"notes": ["A work function as low as this is doubtful, and the real one is probably higher.", "The remaining notes are on the crystal's structure and ground state.", "The ground state's Fermi level lies about 1.4 eV above a gap of about 3.1 eV, with 1 electron between them for every 12 atoms."]}, "run_times": {"this_property": ["The learned potential PET-OMat, first guess at the structure, which DFT may not use (12 atoms): 9 s on 4 vCPUs (Intel Xeon).", "The learned potential PET-OMat, screening and relaxations of candidate slabs, 3 runs (at most 112 atoms): from 2.0 min (1 face) to 10 min (13 faces) on 16 vCPUs, summing to 17 min.", "r²SCAN relaxation in a fixed cell (48 atoms, 40 k-points, cell with vacuum, 11 steps): 9 s on one H100 GPU.", "r²SCAN relaxation in a fixed cell (48 atoms, 49 k-points, cell with vacuum, 10 steps): 89 s on 16 vCPUs (AMD EPYC).", "r²SCAN single point, 4 runs: from 24 s (12 atoms, 1,428 k-points) to 82 s (48 atoms, 70 k-points, cell with vacuum) on 16 vCPUs (AMD EPYC), summing to 2.8 min.", "r²SCAN single point (12 atoms, 1,400 k-points): 58 s on 4 vCPUs (AMD EPYC 9R45).", "r²SCAN relaxation in a fixed cell, 3 runs (cell with vacuum): from 94 s (36 atoms, 40 k-points, 8 steps) to 5.3 min (96 atoms, 20 k-points, 12 steps) on 16 vCPUs (Intel Xeon), summing to 9.8 min.", "r²SCAN single point, 5 runs: from 55 s (24 atoms, 840 k-points) to 1.9 min (72 atoms, 42 k-points, cell with vacuum) on 16 vCPUs (Intel Xeon), summing to 6.8 min.", "Together these used 10 vCPU-hours and 9 s of an H100.", "These runs were for 5 cuts of its faces together."]}}